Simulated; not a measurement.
{"formula": "Ta3Al2C", "space_group": "P4_132", "property": "a calculation that gave no result", "of": {"calculation": "the Boltzmann equation for a metal", "settings": {"spin-orbit": true, "functional": "PBEsol"}}, "method": {"name": "An attempt at harmonic phonons and their coupling to the electrons by linear response in PBEsol, with spin–orbit coupling, and then at the Boltzmann equation", "program": "dft"}, "structure": {"cell": {"a": 7.059}, "sites": [["Ta", "12d", 0.125, 0.2049, 0.4549], ["Al", "8c", 0.0704, 0.0704, 0.0704], ["C", "4a", 0.375, 0.375, 0.375]], "relaxed_in": "r²SCAN", "starting_structure": "a calculated one from the Materials Project"}, "ground_state": {"method": "r²SCAN", "program": "dft", "energy_above_hull_meV_per_atom": 0, "magnetic_order": "none"}, "notes_on_the_results": {"notes": ["No value is given. The calculation needed more memory than a run is given here. For the linear response, the crystal was first relaxed again in PBEsol, where its volume is 1.2% smaller. The second relaxation has no spin–orbit coupling."]}, "run_times": {"this_calculation": ["PBEsol single point, 2 runs (24 atoms): 11 s (32 k-points) and 20 s (256 k-points) on 4 vCPUs (AMD EPYC).", "PBEsol relaxation (24 atoms, 108 k-points, 5 steps): 9 s on 16 vCPUs (AMD EPYC).", "PBEsol+SOC DFPT electron–phonon coupling with its ground state, Boltzmann resistivity and Eliashberg equations, out of memory (24 atoms, 108 k-points, 4-point q-mesh): 8.1 h on 60 vCPUs (Intel Xeon).", "Together these used 487 vCPU-hours."]}}